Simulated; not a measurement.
{"formula": "MnCr3(PO4)6", "space_group": "P1", "property": "orbital make-up of the electronic states", "method": {"name": "r²SCAN+U (U = 1.7 eV on Mn and 1 eV on Cr), with Löwdin's projections of the states", "program": "our DFT code", "known_error": "In our tests on eleven compounds of Cr to Ni, VASP's U, which acts on other orbitals than our DFT code's, gave the d states 1 to 9 points more of the valence edge, in one made the lowest empty state another band's, and moved the d states' centre up by up to 0.4 eV and the anion's p down by up to 0.6 in the five where those were compared, while another choice of orbitals often changes a share by 10 to 60% of itself."}, "notes": ["Our DFT code projects the states on free atoms' orbitals, made orthogonal by Löwdin's method, and our own script averages over energy, so counts and shares are approximate.", "A shell's centre is the mean energy of the middle 80% of its filled states, over all its element's atoms, and its marks are the means around their 10% and 90% points. Its count includes its share of the bonds, so a formally empty shell has one too.", "What a shell has below the lowest energy that is counted, as in the 2s bands of N, O and F, is left out, so its count can be short.", "Energies are from the valence-band top, and states are counted down to −12 eV. A shell may have gaps between its marks, so its centre is a mean and needn't be a level. Weight in a distant band can pull a mark far out, and the centre too.", "The U lowers the filled states of the shell that it acts on and raises the empty ones, so these figures depend on its size.", "The shares of the highest filled and the lowest empty state are means over any states that are degenerate with them. Those within 0.3 eV can differ, since a flatter band nearby can outweigh that state.", "The rest of the states lies in shells that aren't named, such as most elements' outer s, or in no orbital, as between the atoms. Most metals' empty p shells aren't projected on, so their neighbours' counts and shares take in part of that weight.", "The remaining notes are on the crystal's structure and ground state.", "In our tests on oxides, the gap in r²SCAN with a U missed measured ones by 0.5 eV on average, and was about as often too wide as too narrow.", "r²SCAN+U can choose the wrong magnetic order, or give one to a crystal that really has none.", "With a U, an order of the d orbitals can distort a crystal far more than it really does."], "caution": "The crystal's structure or ground state is in some doubt; see the notes after the results.", "values": {"filled_shells": {"Mn 3d": {"electrons_per_atom": 4.7, "centre_eV": -4.46, "lower_mark_eV": -6.8, "upper_mark_eV": -1.5}, "Cr 3d": {"electrons_per_atom": 3.9, "centre_eV": -3.73, "lower_mark_eV": -7.2, "upper_mark_eV": -0.5}, "P 3p": {"electrons_per_atom": 1.0, "centre_eV": -5.44, "lower_mark_eV": -6.9, "upper_mark_eV": -2.3}, "O 2p": {"electrons_per_atom": 4.9, "centre_eV": -3.26, "lower_mark_eV": -7.1, "upper_mark_eV": -0.7}}, "shares_within_0.3_eV_of_the_valence_band_top_percent": {"O 2p": 68, "Cr 3d": 27, "Mn 3d": 1, "P 3p": 1, "the rest": 3}, "shares_within_0.3_eV_of_the_conduction_band_bottom_percent": {"O 2p": 53, "Cr 3d": 42, "P 3p": 1, "Mn 3d": 1, "the rest": 4}, "shares_of_the_highest_filled_state_percent": {"O 2p": 64, "Cr 3d": 30, "Mn 3d": 1, "P 3p": 1, "the rest": 3}, "shares_of_the_lowest_empty_state_percent": {"O 2p": 47, "Cr 3d": 46, "Mn 3d": 2, "P 3p": 1, "the rest": 4}, "other_spins_edge_below_the_valence_band_top_eV": 0.37, "other_spins_edge_above_the_conduction_band_bottom_eV": 1.85, "top_and_bottom_have_opposite_spins": false}, "structure": {"cell": {"a": 8.146, "b": 8.161, "c": 8.529, "alpha": 118.24, "beta": 90.29, "gamma": 119.82}, "sites": [["Mn", "1a", 0, 0, 0], ["Cr", "1a", 0.2133, 0.4328, 0.6466], ["Cr", "1a", 0.4924, 0.9855, 0.4815], ["Cr", "1a", 0.7077, 0.4198, 0.1285], ["P", "1a", 0.105, 0.4874, 0.306], ["P", "1a", 0.3211, 0.2076, 0.8128], ["P", "1a", 0.3801, 0.2056, 0.3112], ["P", "1a", 0.6044, 0.9268, 0.8165], ["P", "1a", 0.82, 0.9284, 0.3096], ["P", "1a", 0.8859, 0.4938, 0.8172], ["O", "1a", 0.0919, 0.5456, 0.7903], ["O", "1a", 0.1298, 0.3134, 0.1479], ["O", "1a", 0.1634, 0.5175, 0.4926], ["O", "1a", 0.1742, 0.0368, 0.8545], ["O", "1a", 0.1802, 0.0166, 0.1541], ["O", "1a", 0.245, 0.3375, 0.7961], ["O", "1a", 0.2507, 0.7111, 0.3258], ["O", "1a", 0.3452, 0.076, 0.625], ["O", "1a", 0.3487, 0.3335, 0.4964], ["O", "1a", 0.4584, 0.7028, 0.7982], ["O", "1a", 0.4613, 0.0825, 0.3359], ["O", "1a", 0.5283, 0.3888, 0.9639], ["O", "1a", 0.5308, 0.3776, 0.2732], ["O", "1a", 0.5421, 0.8995, 0.6291], ["O", "1a", 0.5789, 0.1007, 0.9711], ["O", "1a", 0.6123, 0.8701, 0.3248], ["O", "1a", 0.7291, 0.2756, 0.6353], ["O", "1a", 0.8147, 0.9829, 0.8449], ["O", "1a", 0.8318, 0.9621, 0.1467], ["O", "1a", 0.8346, 0.7364, 0.2773], ["O", "1a", 0.8682, 0.6812, 0.8431], ["O", "1a", 0.8827, 0.4647, 0.9804], ["O", "1a", 0.8918, 0.4261, 0.2678], ["O", "1a", 0.9768, 0.1424, 0.4951]], "relaxed_in": "r²SCAN+U (U = 1.7 eV on Mn and 1 eV on Cr)", "starting_structure": "a calculated one from the Materials Project"}, "ground_state": {"method": "r²SCAN+U", "program": "our DFT code", "energy_above_hull_meV_per_atom": 73, "magnetic_order": "ferromagnetic"}, "notes_on_the_results": {"notes": ["The remaining notes are on the crystal's structure and ground state.", "The crystal's relaxation began in space group R3 with 34 atoms in the primitive cell, and didn't keep that symmetry.", "The electrons with a U may settle in several states, and this is the lowest that a search found in this cell."]}, "run_times": {"this_property": ["Our DFT code, r²SCAN+U single point with density of states (34 atoms, 100 k-points, 720-point k-mesh for the density of states, spin-polarised): 12 min on 16 vCPUs (AMD EPYC)."]}}